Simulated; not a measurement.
{"formula": "Rb3Mg2I2Br5", "space_group": "I4/mmm", "property": "orbital make-up of the electronic states", "method": {"name": "r²SCAN+rVV10, with Löwdin's projections of the states", "program": "our DFT code", "known_error": "In our tests on 61 crystals, our DFT code and VASP agreed within 0.05 eV on a centre and 1 point on a share nine times in ten, but another choice of orbitals often changes a share by 10 to 60% of itself, and typically moves a centre by 0.1 eV, or by 0.3 for an early metal's d and 0.7 for a metal's p."}, "notes": ["Our DFT code projects the states on free atoms' orbitals, made orthogonal by Löwdin's method, and our own script averages over energy, so counts and shares are approximate.", "A shell's centre is the mean energy of the middle 80% of its filled states, over all its element's atoms, and its marks are the means around their 10% and 90% points. Its count includes its share of the bonds, so a formally empty shell has one too.", "Energies are from the valence-band top, and states are counted down to −17 eV. A shell may have gaps between its marks, so its centre is a mean and needn't be a level. Weight in a distant band can pull a mark far out, and the centre too.", "The shares of the highest filled and the lowest empty state are means over any states that are degenerate with them. Those within 0.3 eV can differ, since a flatter band nearby can outweigh that state.", "These states are calculated without spin–orbit coupling, which would split Br 4p, I 5p and Rb 4p.", "The remaining notes are on the crystal's structure and ground state.", "The gap of a halide in r²SCAN+rVV10 is typically 25 to 35% too narrow, by our tests.", "With spin–orbit coupling a gap in r²SCAN+rVV10 is usually too narrow, so it needn't be nearer the real one than the gap without."], "caution": "Some of these results are doubtful; see the notes after them.", "values": {"filled_shells": {"Rb 4p": {"electrons_per_atom": 6.0, "centre_eV": -9.45, "lower_mark_eV": -9.5, "upper_mark_eV": -9.4}, "I 5p": {"electrons_per_atom": 5.7, "centre_eV": -0.61, "lower_mark_eV": -1.8, "upper_mark_eV": -0.1}, "Br 4p": {"electrons_per_atom": 5.8, "centre_eV": -1.72, "lower_mark_eV": -3.4, "upper_mark_eV": -0.5}}, "shares_within_0.3_eV_of_the_valence_band_top_percent": {"I 5p": 70, "Br 4p": 28, "the rest": 1}, "shares_within_0.3_eV_of_the_conduction_band_bottom_percent": {"I 5p": 7, "Br 4p": 2, "the rest": 91}, "shares_of_the_highest_filled_state_percent": {"I 5p": 60, "Br 4p": 39, "the rest": 1}, "shares_of_the_lowest_empty_state_percent": {"I 5p": 7, "the rest": 93}}, "structure": {"cell": {"a": 5.31, "c": 28.452}, "sites": [["Rb", "2a", 0, 0, 0], ["Rb", "4e", 0, 0, 0.1756], ["Mg", "4e", 0, 0, 0.4055], ["I", "4e", 0, 0, 0.304], ["Br", "2b", 0, 0, 0.5], ["Br", "8g", 0, 0.5, 0.0909]], "relaxed_in": "r²SCAN+rVV10", "starting_structure": "a calculated one from the Alexandria database"}, "ground_state": {"method": "r²SCAN+rVV10", "program": "our DFT code", "energy_above_hull_meV_per_atom": 7, "magnetic_order": "none"}, "notes_on_the_results": {"notes": ["The highest energy at which Rb 4p holds most of the states is −9.32 eV, and the next band begins 4.55 eV above that.", "The rest of the states lies in shells that aren't named, such as most elements' outer s, or in no orbital, as between the atoms. At the conduction-band bottom it is so large that the named shells are a poor description. Most metals' empty p shells aren't projected on, so their neighbours' counts and shares take in part of that weight."]}, "run_times": {"this_property": ["Our DFT code, r²SCAN+rVV10 single point with density of states (12 atoms, 5×5×5 k-mesh, 11×11×11 k-mesh for the density of states): 39 s on 16 vCPUs (Intel Xeon)."]}}